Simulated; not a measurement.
{"formula": "Ga2Al2As2O9", "space_group": "Pbam", "property": "point defect", "of": {"defect": "Ga on Al's site"}, "method": {"name": "HSE06 supercell at one k-point, with the atoms held where r²SCAN left them after a search in PBEsol, and corrected for its size", "program": "VASP 6.6.1, with our DFT code for the band gap and the permittivities, and pydefect 0.10.1 for the correction"}, "notes": ["Charges from +2 to −2 were calculated, in a supercell of 60 atoms whose images lie 9.6 Å apart. There, at one mean-value k-point, away from Γ, VASP relaxed 17 defect structures with PBEsol, and then, with r²SCAN, the best at each charge that the defect held. A relaxation stops, often at its first step in the second functional, once it is predicted to gain under 4 meV more in the first or 8 meV in the second, and that gain is counted. One that runs out of steps may have up to 50 meV left. The size correction (after Kumagai and Oba) uses a static permittivity of 10.0 to 11.3 by axis.", "An electron that might trap itself beside it wasn't sought.", "The remaining notes are on the crystal's structure and ground state.", "The gap in r²SCAN is typically 20 to 30% too narrow, by our tests."], "caution": "Some of these results are doubtful; see the notes after them.", "structure": {"cell": {"a": 7.787, "b": 7.935, "c": 5.645}, "sites": [["Ga", "4g", 0.1559, 0.3376, 0], ["Al", "4e", 0, 0, 0.245], ["As", "4h", 0.1892, 0.6851, 0.5], ["O", "2c", 0, 0.5, 0], ["O", "4g", 0.1177, 0.8988, 0], ["O", "4h", 0.1354, 0.9082, 0.5], ["O", "8i", 0.1501, 0.1942, 0.2664]], "relaxed_in": "r²SCAN", "starting_structure": "a guess, made by putting other elements into another crystal's structure, and relaxing or resizing it with learned potentials"}, "values": {"stable_charges": null, "transition_levels": null}, "ground_state": {"method": "r²SCAN", "program": "our DFT code", "energy_above_hull_meV_per_atom": 0, "magnetic_order": "none"}, "notes_on_the_results": {"notes": ["VASP then ran HSE06 on three of the defect's structures and on the perfect cell, with the atoms held. Those are the states that were stable in r²SCAN or might become so, and the hybrid hasn't tested any other charge. The valence-band top is the perfect cell's highest level, moved by r²SCAN's step from its k-point to the true top, and the gap of 5.0 eV is HSE06's by our DFT code.", "Its levels in HSE06 aren't settled, since the study in r²SCAN, with self-interaction taken out, traps a hole on it, and the hybrid binds it less than that study does, and by under 0.6 eV if at all, on a structure from that study.", "Counting from the valence-band top, the study from r²SCAN's energies, in the same gap, has (+1/0) at 0.67 eV; (0/−2) unsettled at 4.66 eV. That study's energy at a charge of +1 isn't plain r²SCAN's, whose self-interaction tends to spread a carrier. The trapped hole's energy is taken from its orbital, as calculated in the same structure without that carrier. Not all of that study's levels are settled.", "These further numbers aren't settled. By HSE06's own states, at +1, 0 and −2, (+1/0) lies 0.13 eV above the valence-band top, and (0/−2) lies 0.23 eV below the conduction-band bottom."], "on_the_method": {"known_error": "This sort of defect wasn't checked systematically, but donors' levels deeper than 0.1 eV were 0.3 eV from measured ones on average, and anion vacancies' 0.5 eV."}}, "run_times": {"this_property": ["Our DFT code, r²SCAN single point (30 atoms, 24 k-points): 20 s on 4 vCPUs (Intel Xeon).", "Our DFT code, HSE06 single point with band energies (30 atoms, 16 k-points, bands at 2 k-points): 2.4 min on 16 vCPUs (Intel Xeon).", "Our DFT code, r²SCAN single point with band energies (30 atoms, 54 k-points, bands at 4 k-points): 34 s on 4 vCPUs (Intel Xeon).", "Our DFT code, r²SCAN DFPT Γ-point phonons, permittivity and Born charges with their ground state (30 atoms, 24 k-points, further k-points of its own for the field's response): 80 s on 16 vCPUs (Intel Xeon).", "pydefect, finite-size charge corrections, 23 runs: 2 to 4 s each on 4 vCPUs, summing to 54 s.", "Its runs, timed or not, include those on the perfect crystal, and the semilocal search for the defect's structures."]}}